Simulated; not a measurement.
{"reaction": "[Co(OH)₃(H₂O)₃] + H⁺ + e⁻ ⇌ [Co(OH)₂(H₂O)₄]", "what": "Reduction of Co(III) with only water's ligands, at a net charge of 0, to Co(II), with a proton for each electron", "about": "An equilibrium in water at 25 °C and infinite dilution, of the sort that decides what wet etches, cleans and polishes dissolve and keep in solution. A complex here has one central atom, and is given in its lowest form found, with whatever number of bound waters that has. Ions and ligands are crossed to fill series, so many of these species would really precipitate, polymerise or react further, or form too slowly to be seen, and none of that is considered.", "series": ["Reduction of M(III) with only water's ligands, at a net charge of 0, to M(II), with a proton for each electron", "Reduction of Co(III) with only water's ligands, at a net charge of q, to Co(II), with a proton for each electron"], "method": {"solvent": "There are two models of the water, both inside a continuum. The fuller one gives each solute 12 explicit outer waters, beyond any that are bound to its centre. The other has no outer waters. The continuum has no hydrogen bonds, and hydrates small or highly charged ions too weakly, so without outer waters a reaction that neutralises charge is often too favourable by many powers of ten.", "structures": "The learned potential OrbMol-v2, with a cheap continuum and corrections from DFT, searched the number of bound waters, the donors, the protons' places, the shape and the conformation. The lowest forms were then relaxed in B3LYP-D4 by PySCF, in C-PCM water with SMD's radii, with def2-SVP on H to F, def2-TZVP on heavier atoms (less the main groups' f functions), and diffuse functions on N, chalcogens and halogens. They were ranked by their free energy in ωB97M-V, the main method, less 8 kJ/mol for each bound water, which is our estimate of its gain from outer waters. The lowest was given outer waters, as were any close second and any likely form with one or two more bound waters, which may last only among outer ones. The lowest of those was then taken, by that method and the potential's vibrations, or by DFT's own where those were in doubt. It's used in every method. The model with no outer waters uses the form from which that cluster was begun, which needn't be its own lowest. Except under its clusters, a species is described below as it is with no outer waters.", "outer_waters": "The learned potential searched about 250 arrangements of the outer waters on that form, and B3LYP-D4 relaxed the whole of the likeliest cluster in which the solute keeps its protons and ligands. Its vibrations are from one-sided differences of DFT's forces, less the potential's estimate of their anharmonic error. A solute X has the chemical potential of X(H₂O)₁₂, less that of (H₂O)₁₂ at a twelfth of the liquid's concentration. One minimum so stands for the liquid's many arrangements. Bound waters may come off as it relaxes, which leaves more than 12 outer ones, and those further ones are subtracted at water's own chemical potential. The solute's conformation isn't searched again among the waters, so it may keep an inner hydrogen bond that they would really open. A free ligand, or an ion with only water's ligands, usually has the mean of two or three independent searches. Any CCSD(T) value with outer waters is ωB97M-V's, plus what CCSD(T) changes in the reaction without them, in which each proton is for this counted as H₃O⁺ less H₂O. There is none if a species has another form among the waters.", "free_energies": "All methods share the terms for nuclear motion: a rigid rotor with B3LYP-D4's unscaled harmonic vibrations, from differences of its forces, with Grimme's free-rotor entropy for modes under about 100 cm⁻¹. Small imaginary wavenumbers, which waters' nearly free turns often give, count as real. The terms include the spin's multiplicity and the symmetry number, which for a complex and its clusters is that of its donors on the nearest ideal polyhedron, halved if it's chiral and its ligand isn't. A linear complex has the whole molecule's, if that is larger. Other forms, conformers and orbital degeneracy aren't counted. Solutes are at 1 mol/L, and water is the pure liquid.", "energies": "Final energies are single points by PySCF, in the def2-TZVPD basis with density fitting, in SMD's continuum of water at 25 °C, with SMD18's radii for Br and I and at least 2 Å for each metal. Elements past Kr have def2's scalar-relativistic core potentials, and there is no other relativity, no spin–orbit coupling and no counterpoise correction. The second continuum is C-PCM, with 1.2 times the van der Waals radii (1.32 Å for H, and at least 2.4 Å for metals) and no surface tensions. The values in a vacuum are on the same structures. There most ions with two or more negative charges don't bind their last electrons, which only the basis holds in. Open shells are unrestricted. Several fillings of the centre's open shell were tried where its levels lie close. ", "water": "With outer waters, a water molecule's chemical potential is the step from (H₂O)₁₂ to (H₂O)₁₃, by the means of about 16 searches of each. Without them, it's that of one molecule in the continuum, at 55.34 mol/L.", "electrons": "The electron is at the standard hydrogen electrode, with H₂ gas at 1 bar calculated in the same method.", "properties": "Charges, spins and Wiberg's bond orders are of ωB97M-V's orbitals in SMD, in intrinsic atomic orbitals that are built on the free atoms' Hartree–Fock orbitals. The frontier levels are that calculation's too, where the lowest empty one is often a diffuse state, and the dipole is about the centre of mass.", "tests": "Of 464 species that were searched again with twice the starts, 13 came out over 14 kJ/mol lower with outer waters, which is 2.5 powers of ten in a constant, and 13 as much higher. The largest fall was 25 kJ/mol. Of 925 searches of outer waters on ions that had several, 1 ended over 25 kJ/mol above their middle one, or the lower of two. Such a stray is left out, but wouldn't be noticed in a complex with a ligand, which nearly always has only one. In 189 reactions with no outer waters, ωB97M-V/def2-QZVPPD was 2.9 kJ/mol from the main method on average (4.2% of their free energies' mean size). In 189 reactions with no outer waters, ωB97M-V by Psi4 was 0.9 kJ/mol from the main method on average (1.3% of their free energies' mean size).", "runs": "The runs below include those on rival forms, whose warnings needn't apply to the forms that are used."}, "results": [{"model": "with 12 outer waters", "equation": "[Co(OH)₃(H₂O)₃] + H⁺ + e⁻ ⇌ [Co(OH)₂(H₂O)₄]", "known_error": "Against 76 potentials that were measured, or follow from measured constants, ωB97M-V's values with 12 outer waters were 0.20 V off on average (34% of their mean size), with a mean error of +0.12. The other methods' average misses were: PBE0-D3(BJ) 0.19, r²SCAN-D4 0.31, CCSD(T) 0.08 (on 12). Between like-charged cases that differ only in the ion or the ligand, the 104 changes were off by 35% of their measured mean size, and 96% of the 83 of 0.2 V or more had the right sign. Within one oxidation state, the 46 changes were off by 14% of their measured mean size, and 100% of the 35 of 0.2 V or more had the right sign. The check of ωB97M-V, whose marks were 0.3 V, 50% and 85%, was passed. For the 4 with this case's charges, the mean error was +0.08. For the 7 with this ion, the mean error was +0.07, with a standard deviation of 0.13. For the 47 with only water's ligands, the mean error was +0.14, with a standard deviation of 0.27.", "scatter": "Independent searches of one solute's outer waters scatter by about 6 kJ/mol, which here is a standard deviation of about 0.06 in the value.", "standard potential against the hydrogen electrode, in V": {"ωB97M-V": 1.55, "PBE0-D3(BJ)": 1.71, "r²SCAN-D4": 0.79}, "agreement": "The 3 methods agree in sign, and span 0.92, or 59% of ωB97M-V's value. They share the structures and the model of the water, whose errors aren't in that spread."}, {"model": "with no outer waters", "equation": "[Co(OH)₃(H₂O)₃] + H⁺ + e⁻ ⇌ [Co(OH)₂(H₂O)₄]", "known_error": "Against 76 potentials that were measured, or follow from measured constants, ωB97M-V's values with no outer waters were 0.47 V off on average (83% of their mean size), with a mean error of +0.43. The other methods' average misses were: PBE0-D3(BJ) 0.36, r²SCAN-D4 0.27, LC-ωPBE-D3(BJ) 0.44, CCSD(T) 0.29 (on 12). Between like-charged cases that differ only in the ion or the ligand, the 104 changes were off by 29% of their measured mean size, and 99% of the 83 of 0.2 V or more had the right sign. Within one oxidation state, the 46 changes were off by 18% of their measured mean size, and 100% of the 35 of 0.2 V or more had the right sign. The check of ωB97M-V, whose marks were 0.3 V, 50% and 85%, was missed. For the 4 with this case's charges, the mean error was +0.25. For the 7 with this ion, the mean error was +0.54, with a standard deviation of 0.31. For the 47 with only water's ligands, the mean error was +0.43, with a standard deviation of 0.37.", "standard potential against the hydrogen electrode, in V": {"ωB97M-V": 1.54, "PBE0-D3(BJ)": 1.67, "r²SCAN-D4": 0.74, "LC-ωPBE-D3(BJ)": 1.51}, "agreement": "The 4 methods agree in sign, and span 0.93, or 60% of ωB97M-V's value. They share the structures and the model of the water, whose errors aren't in that spread.", "in_another_continuum": {"ωB97M-V in C-PCM": 1.51}}], "change_per_unit_of_pH_V": -0.059, "free_energy's_parts_kJ_per_mol, with H₂ as the reductant": {"ωB97M-V energy in a vacuum": -122.5, "ωB97M-V SMD solvation": -22.4, "B3LYP-D4 nuclear motion, with spin and symmetry": -3.9, "total with no outer waters": -148.8, "ωB97M-V change to the model with outer waters": -0.8, "total with 12 outer waters": -149.6}, "species": [{"species": "[Co(OH)₃(H₂O)₃]", "spin": "singlet", "spins_tried": ["singlet", "quintet"], "coordination_number": 6, "shape": "octahedral", "opposite_each_other": ["H₂O and OH", "H₂O and OH", "H₂O and OH"], "bonds_to_the_centre": [{"donor": "OH", "B3LYP-D4_lengths_Å": [1.856, 1.857, 1.857], "ωB97M-V_bond_orders": [0.55, 0.54, 0.54]}, {"donor": "H₂O", "B3LYP-D4_lengths_Å": [2.014, 2.017, 2.021], "ωB97M-V_bond_orders": [0.22, 0.22, 0.22]}], "ωB97M-V_charges_e": {"Co": 1.44, "OH, on average": -0.61, "H₂O, on average": 0.13}, "most_positive_proton": {"on": "O", "ωB97M-V_charge_e": 0.435, "B3LYP-D4_bond_length_Å": 0.972}, "ωB97M-V_levels_eV": {"highest filled": -9.851, "lowest empty": 0.655}, "ωB97M-V_dipole_D": 7.69, "ωB97M-V_SMD_solvation_energy_kJ_per_mol": -155.0, "B3LYP-D4_zero_point_energy_kJ_per_mol": 304.0, "symmetry_number": 3, "searched": {"relaxations by the learned potential": 640, "constitutions ranked by DFT": 24, "forms that DFT began to relax": 18}, "other_forms": [{"form": "[Co(OH)₃(H₂O)₂]", "spin": "quintet", "shape": "trigonal bipyramidal", "donors": {"H₂O": 2, "OH": 3}, "free_energy_above_it_with_no_outer_waters_kJ_per_mol": {"ωB97M-V": -3.0, "PBE0-D3(BJ)": -45.0, "r²SCAN-D4": -9.1, "LC-ωPBE-D3(BJ)": -13.7}}, {"form": "[Co(OH)₃(H₂O)]", "spin": "quintet", "shape": "tetrahedral", "donors": {"H₂O": 1, "OH": 3}, "free_energy_above_it_with_no_outer_waters_kJ_per_mol": {"ωB97M-V": -4.6, "PBE0-D3(BJ)": -51.7, "r²SCAN-D4": -11.0, "LC-ωPBE-D3(BJ)": -23.4}}], "B3LYP-D4_harmonic_wavenumbers_cm⁻¹": "98 130 140 156 161 164 196 205 218 239 249 265 272 281 318 351 357 368 540 547 564 575 586 593 655 673 679 859 860 889 1579 1581 1585 3716 3717 3722 3785 3786 3786 3790 3792 3798", "B3LYP-D4_atoms_Å": "Co 0.000 0.000 0.000; O 1.378 -1.172 -0.414; O -1.327 -1.211 -0.469; O 1.368 1.414 0.431; O -0.025 -0.503 1.788; O 0.017 0.668 -1.903; O -1.427 1.365 0.432; H 0.605 -1.237 1.856; H -1.522 -1.707 0.340; H 0.724 0.169 -2.350; H -1.384 2.152 -0.138; H 2.218 1.215 0.003; H 0.946 -1.992 -0.698; H -0.801 0.405 -2.359; H 1.540 1.325 1.385; H -2.277 0.942 0.221", "forms_compared_with_outer_waters": {"about": "Each is from its own search, and as DFT left it. Their free energies are by ωB97M-V and the learned potential's vibrations, and are unsure by about 10 kJ/mol. ", "forms": [{"form": "[Co(OH)₃(H₂O)₃]", "spin": "singlet", "shape": "octahedral", "donors": {"OH": 3, "H₂O": 3}, "free_energy_kJ_per_mol": 0}, {"form": "[Co(OH)₃(H₂O)₂]", "spin": "quintet", "shape": "trigonal bipyramidal", "donors": {"H₂O": 2, "OH": 3}, "free_energy_kJ_per_mol": 26}]}, "its_clusters_with_outer_waters": [{"hydrogen_bonds_given_to_the_outer_waters": 6, "hydrogen_bonds_taken_from_them": 6, "ωB97M-V_charge_on_them_e": -0.14, "B3LYP-D4_bonds_to_the_centre_Å": {"OH": [1.882, 1.882, 1.886], "H₂O": [1.956, 1.981, 2.001]}, "ωB97M-V_chemical_potential_less_that_with_no_outer_waters_kJ_per_mol": -41.4}, {"hydrogen_bonds_given_to_the_outer_waters": 7, "hydrogen_bonds_taken_from_them": 6, "ωB97M-V_charge_on_them_e": -0.13, "B3LYP-D4_bonds_to_the_centre_Å": {"OH": [1.883, 1.886, 1.888], "H₂O": [1.967, 1.989, 1.992]}, "ωB97M-V_chemical_potential_less_that_with_no_outer_waters_kJ_per_mol": -40.1}], "the_first_cluster's_B3LYP-D4_atoms_Å": "Co 0.000 0.000 0.000; O 1.079 -1.538 -0.165; O -1.466 -0.934 -0.722; O 1.521 1.088 0.654; O -0.479 -0.496 1.751; O 0.436 0.628 -1.849; O -1.064 1.638 0.106; H 0.017 -1.306 1.945; H -2.015 -1.256 0.007; H 0.850 -0.111 -2.371; H -0.574 2.463 0.355; H 2.419 0.655 0.687; H 0.443 -2.267 -0.237; H -0.415 0.830 -2.292; H 1.318 1.377 1.577; H -1.876 1.615 0.679; O -3.359 1.727 1.502; H -3.882 1.750 0.664; H -3.397 0.800 1.850; O 2.767 -2.223 1.741; H 3.141 -3.081 1.491; H 2.085 -2.012 1.031; O -4.543 1.767 -0.991; H -4.763 2.662 -1.290; H -3.821 1.461 -1.597; O -1.118 -2.504 -2.838; H -1.339 -3.425 -2.634; H -1.255 -1.992 -1.985; O -2.444 0.787 -2.485; H -2.635 0.238 -3.277; H -2.191 0.120 -1.784; O -3.027 -0.811 2.399; H -3.085 -0.921 3.360; H -2.047 -0.735 2.194; O -2.748 -1.107 -4.549; H -2.154 -1.688 -4.012; H -2.239 -0.896 -5.347; O 3.972 0.004 0.796; H 4.503 0.471 1.458; H 3.711 -0.853 1.221; O -0.052 4.035 0.864; H 0.873 4.005 1.151; H -0.580 3.982 1.694; O 1.552 -1.627 -2.814; H 1.579 -1.700 -1.822; H 0.694 -2.059 -3.022; O 0.501 1.505 3.193; H -0.201 2.187 3.204; H 0.060 0.708 2.785; O -1.681 3.369 2.970; H -2.126 3.911 3.638; H -2.389 2.867 2.503"}, {"species": "[Co(OH)₂(H₂O)₄]", "spin": "quartet", "spins_tried": ["quartet"], "ωB97M-V_⟨S²⟩": 3.755, "coordination_number": 6, "shape": "octahedral", "opposite_each_other": ["H₂O and H₂O", "H₂O and H₂O", "OH and OH"], "bonds_to_the_centre": [{"donor": "OH", "B3LYP-D4_lengths_Å": [1.963, 1.964], "ωB97M-V_bond_orders": [0.31, 0.31]}, {"donor": "H₂O", "B3LYP-D4_lengths_Å": [2.294, 2.296, 2.297, 2.299], "ωB97M-V_bond_orders": [0.11, 0.11, 0.11, 0.11]}], "ωB97M-V_charges_e": {"Co": 1.38, "H₂O, on average": 0.05, "OH, on average": -0.8}, "ωB97M-V_spin_on_the_centre": 2.78, "most_positive_proton": {"on": "O", "ωB97M-V_charge_e": 0.422, "B3LYP-D4_bond_length_Å": 0.97}, "ωB97M-V_levels_eV": {"highest filled": -8.922, "lowest empty": 0.554}, "ωB97M-V_dipole_D": 0.12, "ωB97M-V_SMD_solvation_energy_kJ_per_mol": -177.4, "B3LYP-D4_zero_point_energy_kJ_per_mol": 314.1, "symmetry_number": 8, "searched": {"relaxations by the learned potential": 396, "constitutions ranked by DFT": 12, "forms that DFT began to relax": 13}, "other_forms": [{"form": "[Co(OH)₂(H₂O)₃]", "spin": "quartet", "shape": "trigonal bipyramidal", "donors": {"H₂O": 3, "OH": 2}, "free_energy_above_it_with_no_outer_waters_kJ_per_mol": {"ωB97M-V": -10.5, "PBE0-D3(BJ)": -16.9, "r²SCAN-D4": -15.7, "LC-ωPBE-D3(BJ)": -20.2}}, {"form": "[Co(OH)₂(H₂O)₂]", "spin": "quartet", "shape": "tetrahedral", "donors": {"OH": 2, "H₂O": 2}, "free_energy_above_it_with_no_outer_waters_kJ_per_mol": {"ωB97M-V": -11.2, "PBE0-D3(BJ)": -21.7, "r²SCAN-D4": -11.0, "LC-ωPBE-D3(BJ)": -25.3}}], "B3LYP-D4_harmonic_wavenumbers_cm⁻¹": "34i 62 79 89 93 106 110 118 126 131 137 143 175 186 206 221 227 230 298 355 360 369 374 426 440 445 448 449 467 653 677 1570 1572 1572 1574 3758 3759 3759 3760 3809 3810 3836 3836 3836 3837", "B3LYP-D4_atoms_Å": "Co 0.000 0.000 0.000; O -0.669 -1.521 1.588; O 0.668 1.526 -1.581; O 1.583 -1.111 -0.339; O -1.583 1.109 0.342; O -1.177 -1.328 -1.454; O 1.178 1.326 1.459; H 0.094 -2.036 1.895; H -1.002 -1.076 2.384; H 0.977 1.087 -2.389; H -0.095 2.055 -1.865; H 2.388 -0.580 -0.419; H -2.388 0.577 0.412; H -1.735 -0.803 -2.050; H -0.558 -1.790 -2.042; H 0.558 1.805 2.031; H 1.713 0.793 2.068", "forms_compared_with_outer_waters": {"about": "Each is from its own search, and as DFT left it. Their free energies are by ωB97M-V and the learned potential's vibrations, and are unsure by about 10 kJ/mol. ", "forms": [{"form": "[Co(OH)₂(H₂O)₄]", "spin": "quartet", "shape": "octahedral", "donors": {"H₂O": 4, "OH": 2}, "free_energy_kJ_per_mol": 0}, {"form": "[Co(OH)₂(H₂O)₃]", "spin": "quartet", "shape": "trigonal bipyramidal", "donors": {"H₂O": 3, "OH": 2}, "free_energy_kJ_per_mol": 1}]}, "its_clusters_with_outer_waters": [{"hydrogen_bonds_given_to_the_outer_waters": 9, "hydrogen_bonds_taken_from_them": 7, "ωB97M-V_charge_on_them_e": -0.16, "B3LYP-D4_bonds_to_the_centre_Å": {"OH": [2.01, 2.043], "H₂O": [2.229, 2.274, 2.292, 2.295]}, "ωB97M-V_chemical_potential_less_that_with_no_outer_waters_kJ_per_mol": -42.2}, {"hydrogen_bonds_given_to_the_outer_waters": 10, "hydrogen_bonds_taken_from_them": 7, "ωB97M-V_charge_on_them_e": -0.15, "B3LYP-D4_bonds_to_the_centre_Å": {"OH": [2.03, 2.031], "H₂O": [2.228, 2.271, 2.288, 2.301]}, "ωB97M-V_chemical_potential_less_that_with_no_outer_waters_kJ_per_mol": -41.0}], "the_first_cluster's_B3LYP-D4_atoms_Å": "Co 0.000 0.000 0.000; O -1.099 -0.764 1.861; O 1.232 0.875 -1.699; O 1.553 -1.265 0.403; O -1.519 1.270 -0.343; O -0.953 -1.667 -1.133; O 1.026 1.695 1.158; H -0.542 -1.501 2.214; H -1.016 -0.023 2.511; H 1.301 0.260 -2.473; H 0.718 1.663 -1.997; H 2.382 -0.773 0.487; H -2.361 0.848 -0.584; H -1.423 -1.329 -1.939; H -0.230 -2.242 -1.458; H 0.798 1.625 2.105; H 1.992 1.554 1.048; O -3.678 -1.425 1.219; H -2.743 -1.219 1.474; H -3.694 -2.383 1.076; O 0.402 4.250 0.272; H 1.100 4.884 0.492; H 0.722 3.378 0.605; O 0.733 -2.710 2.398; H 1.266 -2.548 3.190; H 1.176 -2.178 1.657; O -4.089 0.001 -1.063; H -4.880 0.547 -0.951; H -4.014 -0.546 -0.240; O 3.435 1.213 -0.080; H 3.997 1.972 -0.297; H 2.767 1.161 -0.805; O 1.447 -0.993 -3.666; H 1.572 -1.751 -3.043; H 2.274 -0.932 -4.166; O -1.978 3.050 1.530; H -1.847 2.353 0.808; H -1.331 3.737 1.288; O 1.524 -2.813 -1.657; H 1.898 -3.691 -1.494; H 1.653 -2.260 -0.810; O -0.561 2.933 -2.054; H -0.168 3.621 -1.482; H -1.029 2.309 -1.394; O -0.705 1.504 3.335; H -1.233 2.150 2.790; H -0.926 1.676 4.262; O -2.418 -0.661 -3.185; H -2.004 0.145 -3.573; H -3.092 -0.339 -2.548; O -1.171 1.548 -4.344; H -0.934 2.171 -3.620; H -1.780 2.043 -4.912"}], "run_times": ["a search by a learned potential (OrbMol-v2, with a cheap continuum), with single points by B3LYP-D4 in C-PCM water in PySCF, 6 runs (3 to 17 atoms): 18 to 878 s each on 8 vCPUs (AMD EPYC, Intel Xeon).", "relaxation of the likeliest forms by B3LYP-D4 in C-PCM water, in PySCF, 6 runs (14 to 17 atoms): 208 to 1,018 s each on 8 vCPUs (AMD EPYC, Intel Xeon).", "a search by a learned potential (OrbMol-v2, with a cheap continuum), with single points and forces by B3LYP-D4 in C-PCM water in PySCF, 3 runs (16 to 17 atoms): 140 to 243 s each on 8 vCPUs (AMD EPYC, Intel Xeon).", "relaxation of the likeliest forms by B3LYP-D4 in C-PCM water, in PySCF (3 atoms): 17 s on 4 vCPUs (AMD EPYC).", "vibrations by B3LYP-D4 in C-PCM water, in PySCF, 4 runs (2 to 11 atoms): 5 to 283 s each on 4 vCPUs (AMD EPYC, Intel Xeon).", "def2-TZVPD single points in PySCF, in four functionals in SMD water, and in ωB97M-V also in C-PCM and a vacuum, 11 runs (2 to 17 atoms): 5 to 502 s each on 4 vCPUs (AMD EPYC, Intel Xeon).", "vibrations by B3LYP-D4 in C-PCM water, in PySCF, 4 runs (13 to 17 atoms): 178 to 268 s each on 16 vCPUs (AMD EPYC).", "a search of outer waters by a learned potential (OrbMol-v2, with a cheap continuum), 8 runs (49 to 53 atoms): 443 to 1,071 s each on 32 vCPUs (AMD EPYC, Intel Xeon).", "relaxation with outer waters by B3LYP-D4 in C-PCM water, in PySCF, 8 runs (49 to 53 atoms): 864 to 1,745 s each on 16 vCPUs (AMD EPYC, Intel Xeon).", "def2-TZVPD single points in PySCF, in three functionals in SMD water, 8 runs (49 to 53 atoms): 1,092 to 1,597 s each on 16 vCPUs (AMD EPYC, Intel Xeon).", "vibrations with outer waters by B3LYP-D4 in C-PCM water, in PySCF, 10 runs (52 to 53 atoms): 1,295 to 2,542 s each on 32 vCPUs (AMD EPYC, Intel Xeon).", "relaxation by B3LYP-D4 in C-PCM water, in PySCF (2 atoms): 17 s on 4 vCPUs (AMD EPYC)."]}